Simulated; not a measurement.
{"title": "Selective deposition: Ru(tmm)(CO)₃ [tricarbonyl(trimethylenemethane)ruthenium] on a layer of the inhibitor BuSH [butanethiol] on a disordered RuO₂ layer on Ru(0001), with 3.8 OH per nm² (a model of ruthenium's native oxide)", "layer": {"each_molecule_binds_by": "BuSH + OH* → C₄H₉S* + H₂O", "molecules_in_the_full_cell": 6, "molecules_per_nm2": 3.8, "note": "The layer is taken as given here, whether or not it would form and last at a process's temperature."}, "notation": "A star marks what is bound to the surface, and an inhibitor's group is written as its formula in square brackets.", "series": [{"series": "Selective deposition: Ru(tmm)(CO)₃ [tricarbonyl(trimethylenemethane)ruthenium] on a layer of BuSH [butanethiol] on each surface", "what_changes": "the surface"}, {"series": "Selective deposition: each precursor on a layer of BuSH [butanethiol] on a disordered RuO₂ layer on Ru(0001), with 3.8 OH per nm² (a model of ruthenium's native oxide)", "what_changes": "the precursor"}, {"series": "Selective deposition: Ru(tmm)(CO)₃ [tricarbonyl(trimethylenemethane)ruthenium] on a layer of each inhibitor on a disordered RuO₂ layer on Ru(0001), with 3.8 OH per nm² (a model of ruthenium's native oxide)", "what_changes": "the inhibitor"}], "method": {"slab": "The slab has 3 atomic layers of the metal, of which the lowest is held at the bulk's places, under 16 formula units of RuO₂ that a learned potential cooled from 1400 K. r²SCAN+rVV10 chose the places of three split water molecules, and then relaxed shaken forms and the potential's annealed ones, until 60 further shakes gained under 0.02 eV. Learned potentials proposed the layer's packing. For this record DFT relaxed all but the 25 held atoms of the slab's 204 (Ru₉₁C₂₄H₅₄S₆O₂₉), in a periodic cell of 13.49 by 13.49 Å at 120° (1.57 nm²) that is 30 Å high. Those atoms and that height are the full layer's.", "dft": "Plane-wave PAW DFT, with a cutoff of 540 eV (around which the plane waves fade out), the single k-point (0.25, 0.25), Gaussian smearing of 0.2 eV and a dipole correction. Each gas is one molecule in a box, at the same cutoff. Structures were converged on r²SCAN+rVV10's own forces, to 0.05 eV/Å, or at worst 0.1, unless a doubt says otherwise, by our optimiser, in which a learned potential only chooses the next point. Each energy is then a single point with a search for lower electronic states, magnetic ones included. The values in optB88-vdW and rev-vdW-DF2 are such single points on r²SCAN+rVV10's structures, and not those methods' own minima or saddles.", "search": "The structures were proposed by the potential PET-MAD (PET-MAD-S 1.6, learned from r²SCAN without spin), with D3(BJ) added. For binding, the whole precursor was dropped on the layer from up to 26 starts, and the lowest were briefly annealed with the layer. A reaction's own start counts as bound too, unless the potential's way in to it has a hump that would hinder it. A lower start behind such a hump is noted, or listed as a reaction if it binds by over 1.8 eV. Each search's energies count from the lowest, in DFT, of a few forms of the layer alone, among them any lower one that it had itself made. These reactions were searched, unless a note says otherwise: the sort that is fastest on the clean face and up to two others, at the roomiest places that the layer leaves, and the likeliest of a few sorts of attack on the inhibitor. For each, the precursor was lowered into the layer from up to 26 starts, held with its bonds half made, and annealed. The lowest structures were climbed to saddles, or scanned along those bonds. Where the top was low, the precursor was also drawn back out by stages, to look for a higher point on its way in. DFT then converged the best path's top and its products, but didn't follow the path between them. A saddle has a negative curvature in DFT along the reacting bonds, and may have soft unstable motions besides. Where none was reached, the top is a structure that springs held, without the springs' energy, which can lie above or below the true saddle. Where the way in has a top too, the values are for the one whose free energy at 500 K is estimated to be higher, and each rate takes whichever is higher by its own method and temperature. One search or more was repeated with springs that keep the face's reacting atoms or the attacked inhibitor in place, as its first path had strayed. That can also bar a real path, such as one that pulls an atom out of the face. A second learned potential also annealed some of the best structures, and its structure is used where DFT found that clearly lower. A lower pose or path, or another reaction altogether, may exist.", "warnings": "The optimiser's points go through the program's interface for dynamics, which can warn of a trajectory's energy whenever the search jumps to an unrelated structure. A real change of electronic state at a given structure shows against its single point, and is then listed as a doubt.", "states": "All of these are r²SCAN+rVV10's, unless a key names another method. An atom's number is its place in the cell, and a bonded neighbour is any atom within about 1.3 times the sum of the covalent radii, which at a saddle can be a mere contact. Energies count from the surface before the step, with any arriving gas far away. Atoms' moments are Hirshfeld's. The dipole is the whole cell's, and is positive where its positive end is on top. The room above a site is the mean distance to the inhibitors' nearest heavy atom from points 1.5, 3 and 4.5 Å above it, each counted up to 6 Å. Positions are those of the precursor and the atoms that hold it, with the vacuum along +z.", "rates": "Rates are by transition-state theory, from each named method's energies on r²SCAN+rVV10's structures, with a value for each temperature. The spread is the range of the methods' logarithms. rev-vdW-DF2 and optB88-vdW are close kin, so their agreement shows little. Gases are ideal, with their translation, rigid rotation, symmetry number and spin. Estimated vibrations come from a rule of ours, which turns a gas's rigid motions into soft vibrations and is fitted to calculated ones, so their prefactors are only typical ones. On 919 calculated states, most of them outside that fit, it misses the free energy's thermal part by 12% on average (about 13-fold in a rate at 280 °C), and by far more with bulky ligands, so it's shifted to match a like calculated state where there is one. For a bulky precursor that is bonded or reacting on an insulator's layer, that shift instead comes from fits of ours to how tightly its structure is held, made on about 4,000 calculated states. With each face left out in turn, they miss those states' thermal part by 5% on average (about threefold in a rate at 250 °C). They're less sure in the most crowded states, and at a top that is no saddle. On a conductor's layer the same fits are used, and are less sure, since they were made on insulators. They're corrected there by half of their mean miss on the clean face, for that precursor or else for others. Every site is taken to cover 0.2 nm², to match the calculated one, to ignore its neighbours and to trap each molecule that strikes it while it's empty. Desorption follows from that by detailed balance. “At once” marks a constant over kT/h, about 10¹³ s⁻¹, where this theory fails and no spread is given. A reaction's rate is how fast an unreacted site is converted for good, if that were its only reaction. A product can fall back until its by-product leaves, or until a further step uses it up, which is assumed to take a second. Only the time that a site spends unreacted is counted, so a rate can exceed that step's. The rate includes the wait for a molecule, so it can't exceed the collisions, and methods that all reach that limit may still differ on the barrier. Tunnelling, other conformers and a weakly bound molecule's free gliding are left out, so the spread isn't the whole error. These are single steps on an ideal face, and not rates of growth."}, "known_errors": ["A second check judged r²SCAN+rVV10's mean errors by pass marks that we fixed beforehand. Its measurements are mostly of small molecules, and its desorptions mostly of weakly bound ones, near 200 K. The 55 free-energy barriers to desorption from metals were 22% off, mostly too high, which passes, but is no better than guessing one value for all (rev-vdW-DF2 was 30% off, mostly too low, and misses). Without Au and Ag r²SCAN+rVV10's error is 32%, which would miss. The 31 on bare oxides and graphite were 18% off, which passes (rev-vdW-DF2 was 29% off, and misses). The 20 prefactors of desorption were 1.5 decades off, mostly too high, which only just passes, but is no better than guessing one value for all. The 16 free-energy barriers to a first reaction on metals were 26% off, mostly too low, which misses (rev-vdW-DF2 was 26% off, mostly too low, and misses). The 14 free-energy barriers to a layer's decomposition on metals were 51% off, mostly too high, which misses, and is no better than guessing one value for all (rev-vdW-DF2 was 50% off, and misses). The worst was four times too high, in a perfect layer that left its fragments no free site, and 3 more layers gave no value. The 10 chances that a precursor reacts at a collision were 4.2 decades off, too high in 8, which misses, and is no better than guessing one value for all (rev-vdW-DF2 was 4.0 decades off, too high in 8, and misses). About half of those references are our estimates from the dose that saturates a face, whereas the calculation is for its best site. The 12 chances that H₂ or CH₄ reacts at a collision with a metal were 1.6 decades off, too high in 12, which passes (rev-vdW-DF2 was 1.0 decades off, too high in 10, and passes). The 43 full layers' densities were 27% off, which misses. On metals the outcome was right for 42 of 43 molecules that react on heating, and 18 of 27 that leave whole, which misses. Another 5 of its slowest cases hadn't ended. No rate was checked for a precursor of Mo, Ru or Hf, on a native oxide, or for any precursor on a layer.", "The layer is one packing in a small periodic cell, on an ideal slab, and a missing molecule repeats in every cell. A real layer has a range of gaps, and boundaries and dirt, and can spread aside to make room. A co-reactant can also change it, as by hydrolysing a silane's remaining ligands. So these numbers don't say whether a real film grows. No barrier in a layer has been checked against a measurement.", "Forty cases on layers were searched again, from another seed and with twice the effort. In r²SCAN+rVV10, 76 bound states moved by 0.06 eV on average (5% of the binding), and three were lower by 0.2 to 0.9 eV. 126 reactions' tops moved by 0.15 eV (13% of their mean distance from the gas's level): 12 were lower by 0.2 to 1.3 eV, and 14 higher by 0.2 to 1.0. Both searches share their potentials and their rules for sites, and can miss the same path.", "Outside the rates, energies are electronic ones, extrapolated to no smearing, with no zero-point, thermal or entropy terms and no spin–orbit coupling. They hold for this slab and coverage, and the slab's size wasn't varied for this case.", "These are calculated steps on ideal slabs, and no forecast of whether or where a film grows, even where the methods agree. A rule that we built on such steps called 22 of 50 published cases of selective deposition rightly (44%), where always saying “no selectivity” gets 25."], "on_the_full_layer": {"the_layer_alone": {"room_above_the_roomiest_site_Å": 2.8, "moments_muB": {"cell": -3.06}, "work_function_eV": 4.13, "cell's_moment_by_method_muB": {"r²SCAN+rVV10": 3.1, "rev-vdW-DF2": 0.5, "optB88-vdW": 0.7}, "dipole_e_Å": 0.99}, "binding": {"value": {"quantity": "adsorption energy of the whole precursor, which is negative where it binds", "eV": {"r²SCAN+rVV10": -0.64, "optB88-vdW": -0.79, "rev-vdW-DF2": -0.53}, "agreement": "The slab's 3 methods with dispersion agree on the sign, and span 0.26 eV, or 41% of r²SCAN+rVV10's value."}, "held_by": "no bond or hydrogen bond, going by distances", "shortest_distances_Å": {"its H to an inhibitor's H": 2.16}, "height_of_its_Ru_above_the_undisturbed_layer's_highest_heavy_atom_Å": 0.5, "bader_charge_of_the_bound_molecule_e": -0.01, "notes": ["optB88-vdW's values are less sure, since the program warned of the layer alone (unconfirmed state).", "In optB88-vdW the atoms' moments differ much from r²SCAN+rVV10's in the bound precursor and the layer alone.", "rev-vdW-DF2's values are less sure, since the program warned of the layer alone (unconfirmed state).", "In rev-vdW-DF2 the atoms' moments differ much from r²SCAN+rVV10's in the bound precursor and the layer alone."]}, "reactions": [{"sort": "loss of its CO to the gas", "equation": "Ru(tmm)(CO)₃ → Ru(tmm)(CO)₂* + CO"}, {"sort": "an attack at a lone pair of the inhibitor's S", "equation": "[C₄H₉S]* + Ru(tmm)(CO)₃ → [C₄H₉S]Ru(tmm)(CO)₂* + CO", "outcome": "DFT converged a saddle, which in the learned potential leads from the whole precursor to the products. On the way in between the inhibitors, the potential found no hump that lay above both its own top of the reaction and a level 1.1 eV under the gas.", "values": [{"quantity": "energy of the saddle, from the layer and the gas apart", "eV": {"r²SCAN+rVV10": 1.34, "optB88-vdW": 1.05, "rev-vdW-DF2": 1.42}, "agreement": "The slab's 3 methods with dispersion agree on the sign, and span 0.37 eV, or 28% of r²SCAN+rVV10's value."}, {"quantity": "barrier, from the bound precursor to the saddle", "eV": {"r²SCAN+rVV10": 1.98, "optB88-vdW": 1.84, "rev-vdW-DF2": 1.96}, "agreement": "The slab's 3 methods with dispersion span 0.14 eV, or 7% of r²SCAN+rVV10's value."}, {"quantity": "reaction energy with all the products on the surface, from the layer and the gas apart", "eV": {"r²SCAN+rVV10": 1.29, "optB88-vdW": 0.96, "rev-vdW-DF2": 1.38}, "agreement": "The slab's 3 methods with dispersion agree on the sign, and span 0.42 eV, or 33% of r²SCAN+rVV10's value."}, {"quantity": "reaction energy with its last product in the gas, from the layer and the gas apart", "eV": {"r²SCAN+rVV10": 1.4, "optB88-vdW": 1.1, "rev-vdW-DF2": 1.47}, "agreement": "The slab's 3 methods with dispersion agree on the sign, and span 0.37 eV, or 26% of r²SCAN+rVV10's value."}], "notes": ["optB88-vdW's values are less sure, since the program warned of the layer alone (unconfirmed state).", "In optB88-vdW the atoms' moments differ much from r²SCAN+rVV10's in the reaction's top, the products on the surface, the surface without what leaves and the layer alone.", "rev-vdW-DF2's values are less sure, since the program warned of the layer alone (unconfirmed state).", "In rev-vdW-DF2 the atoms' moments differ much from r²SCAN+rVV10's in the reaction's top, the products on the surface, the surface without what leaves and the layer alone."], "states": [{"state": "the reaction's top", "energy_eV": 1.34, "lengths_Å": {"Ru205–S167": 3.75, "Ru205–C216": 3.37}, "height_of_its_Ru_above_the_undisturbed_layer's_highest_heavy_atom_Å": -0.5, "bonded_neighbours_Å": {"C216": "O217 1.13"}, "bader_charges_e": {"S167": -0.23, "Ru205": 0.81, "C216": 1.18}, "moments_muB": {"cell": -3.26, "S167": 0.0, "Ru205": 0.0, "C216": 0.0}, "work_function_eV": 4.11, "dipole_e_Å": 1.01}, {"state": "the products on the surface", "energy_eV": 1.29, "lengths_Å": {"Ru205–S167": 2.6, "Ru205–C216": 5.22}, "height_of_its_Ru_above_the_undisturbed_layer's_highest_heavy_atom_Å": -1.6, "other_changes_among_the_surface's_own_bonds": "Ru89–O115 parted", "bonded_neighbours_Å": {"C216": "O217 1.13"}, "bader_charges_e": {"S167": -0.29, "Ru205": 0.82, "C216": 1.2}, "moments_muB": {"cell": -3.07, "S167": -0.02, "Ru205": 0.0, "C216": 0.0}, "work_function_eV": 4.44, "dipole_e_Å": 0.72}, {"state": "the surface without what leaves", "energy_eV": 1.4, "lengths_Å": {"Ru205–S167": 2.61}, "height_of_its_Ru_above_the_undisturbed_layer's_highest_heavy_atom_Å": -1.5, "other_changes_among_the_surface's_own_bonds": "Ru89–O115 parted", "bader_charges_e": {"S167": -0.29, "Ru205": 0.82}, "moments_muB": {"cell": -3.08, "S167": -0.02, "Ru205": 0.0}, "work_function_eV": 4.44, "dipole_e_Å": 0.72}]}], "not_searched": ["The layer leaves no site for addition of the face's O–H to its tmm ligand and its Ru.", "The clean face's reaction Ru(tmm)(CO)₃ → Ru(CO)₃* + tmm* wasn't searched here.", "The clean face's reaction Ru(tmm)(CO)₃ → C₇H₅O₃Ru* + H*, by C–H scission wasn't searched here.", "The clean face's reaction Ru(tmm)(CO)₃ → Ru(tmm)(CO)₂* + CO*, and then CO leaves to the gas wasn't searched here."], "rates": {"celsius": [150, 250, 350], "gas_pressure_Pa": 10, "log10_collisions_with_a_site_per_second": [4.2, 4.2, 4.1], "the_whole_molecule": {"vibrations": "estimated", "entropy_of_adsorption_J_per_mol_K_at_250_C_and_1_bar": -184, "desorption": {"log10_prefactor_per_second_at_250_C": 17.6, "arrhenius_activation_energy_eV_at_250_C": {"r²SCAN+rVV10": 0.52, "optB88-vdW": 0.68}, "log10_rate_constant_per_second": {"r²SCAN+rVV10": [11.3, 12.5, "at once"], "rev-vdW-DF2": [12.5, "at once", "at once"], "optB88-vdW": [9.4, 11.0, 12.0], "spread": [3.1, null, null]}}, "log10_share_of_sites_taken_if_it_did_not_react": {"r²SCAN+rVV10": [-7.1, -8.3, -9.2], "rev-vdW-DF2": [-8.3, -9.4, -10.0], "optB88-vdW": [-5.2, -6.8, -7.9], "spread": [3.1, 2.6, 2.1]}}, "reactions": [{"equation": "Ru(tmm)(CO)₃ → Ru(tmm)(CO)₂* + CO"}, {"equation": "[C₄H₉S]* + Ru(tmm)(CO)₃ → [C₄H₉S]Ru(tmm)(CO)₂* + CO, where the inhibitor's group is in square brackets", "vibrations": "estimated", "over_its_transition_state_from_the_bound_molecule": {"log10_prefactor_per_second_at_250_C": 13.5, "arrhenius_activation_energy_eV_at_250_C": {"r²SCAN+rVV10": 1.94, "rev-vdW-DF2": 1.92, "optB88-vdW": 1.8}, "log10_rate_constant_per_second": {"r²SCAN+rVV10": [-9.6, -5.2, -2.2], "rev-vdW-DF2": [-9.3, -4.9, -2.0], "optB88-vdW": [-7.9, -3.8, -1.0], "spread": [1.7, 1.4, 1.2]}}, "log10_reverse_rate_constant_per_second": {"r²SCAN+rVV10": ["at once", "at once", "at once"], "rev-vdW-DF2": ["at once", "at once", "at once"], "optB88-vdW": [12.8, 12.9, 13.0]}, "desorption_of_its_by_product": "at once", "log10_chance_that_a_colliding_molecule_reacts_before_it_leaves": {"r²SCAN+rVV10": [-21.1, -17.9, -15.6], "rev-vdW-DF2": [-22.1, -18.7, -16.4], "optB88-vdW": [-17.4, -14.8, -13.1], "spread": [4.7, 3.9, 3.3]}, "log10_rate_per_site_per_second_if_it_were_the_only_reaction": {"r²SCAN+rVV10": [-16.9, -13.7, -11.5], "rev-vdW-DF2": [-17.9, -14.6, -12.2], "optB88-vdW": [-13.1, -10.7, -8.9], "spread": [4.8, 3.9, 3.3]}}]}}, "notes_on_the_results": {"doubts": ["This is one patch of 1.6 nm², whose sites differ from each other and from other patches', and it has many forms of much the same energy. Its thickness and oxygen content were set, and not calculated. In r²SCAN+rVV10 some of its Ru have weak moments, which weren't checked against a measurement."]}, "run_times": ["annealing of the layer with the learned potential PET-MAD and D3(BJ), 2 runs (192 to 204 atoms): 1,214 to 1,259 s each on 16 vCPUs (AMD EPYC).", "search for the precursor's poses on the layer with the learned potential PET-MAD and D3(BJ), 2 runs (209 to 221 atoms): 805 to 827 s each on 16 vCPUs (AMD EPYC, Intel Xeon).", "search for the precursor's reaction in the layer with the learned potential PET-MAD and D3(BJ), 6 runs (209 to 221 atoms): 3,088 to 5,070 s each on 16 vCPUs (AMD EPYC, Intel Xeon).", "r²SCAN+rVV10 relaxation of a molecule in the DFT code, with the learned potential PET-MAD choosing the steps, 2 runs (2 to 17 atoms): 14 to 42 s each on 8 vCPUs (AMD EPYC).", "r²SCAN+rVV10 single point of a molecule in the DFT code, with a search for lower electronic states, 2 runs (2 to 17 atoms): 18 to 45 s each on 8 vCPUs (AMD EPYC).", "a run of the DFT code that needed more memory, 26 runs (192 to 221 atoms): 978 to 15,235 s each on 16 vCPUs (AMD EPYC, Intel Xeon).", "r²SCAN+rVV10 relaxation, with the learned potential PET-MAD choosing the steps, 17 runs (192 to 221 atoms): 862 to 11,365 s each on 32 vCPUs (AMD EPYC, Intel Xeon).", "anneals by molecular dynamics, and relaxations with a learned potential, and not DFT, 8 runs (209 to 221 atoms): 155 to 264 s each on one shared H100.", "r²SCAN+rVV10 single point, with a search for lower electronic states, 17 runs (192 to 221 atoms): 1,377 to 4,553 s each on 16 vCPUs (AMD EPYC, Intel Xeon).", "r²SCAN+rVV10 held relaxation, with the learned potential PET-MAD choosing the steps (221 atoms): 4,086 s on 32 vCPUs (Intel Xeon).", "r²SCAN+rVV10 search for a saddle in the DFT code, with the learned potential PET-MAD choosing the steps, 8 runs (209 to 221 atoms): 1,867 to 8,581 s each on 32 vCPUs (AMD EPYC, Intel Xeon).", "rev-vdW-DF2 single point, with a search for lower electronic states, 17 runs (192 to 221 atoms): 449 to 6,990 s each on 16 vCPUs (AMD EPYC, Intel Xeon).", "optB88-vdW single point, with a search for lower electronic states, 17 runs (192 to 221 atoms): 630 to 4,793 s each on 16 vCPUs (AMD EPYC, Intel Xeon).", "rev-vdW-DF2 single point of a molecule in the DFT code, with a search for lower electronic states, 2 runs (2 to 17 atoms): 12 to 36 s each on 8 vCPUs (AMD EPYC).", "optB88-vdW single point of a molecule in the DFT code, with a search for lower electronic states, 2 runs (2 to 17 atoms): 10 to 38 s each on 8 vCPUs (AMD EPYC).", "r²SCAN+rVV10 relaxation, with the learned potential PET-MAD choosing the steps (192 atoms): 1,736 s on 16 vCPUs (AMD EPYC)."]}